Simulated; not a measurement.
{"formula": "HfRh3B", "space_group": "Pm-3m", "property": "a calculation that gave no result", "of": {"calculation": "the Boltzmann equation for a metal", "settings": {"spin-orbit": true, "functional": "PBEsol"}}, "method": {"name": "An attempt at harmonic phonons and their coupling to the electrons by linear response in PBEsol, with spin–orbit coupling, and then at the Boltzmann equation", "program": "dft"}, "caution": "The crystal's structure or ground state is in some doubt; see the notes after the results.", "structure": {"cell": {"a": 4.096}, "sites": [["Hf", "1a", 0, 0, 0], ["Rh", "3c", 0, 0.5, 0.5], ["B", "1b", 0.5, 0.5, 0.5]], "relaxed_in": "r²SCAN", "starting_structure": "a calculated one from the Materials Project"}, "ground_state": {"method": "r²SCAN", "program": "dft", "energy_above_hull_meV_per_atom": 43, "magnetic_order": "none"}, "notes_on_the_results": {"notes": ["No value is given. The calculation couldn't be completed. There were 2 runs, in which the phonons' mesh, the k-points and the Fermi surface's mesh stood for supercells of the following widths. At 12, 37 and 98 Å, the run couldn't be completed. At 14, 42 and 113 Å, the same happened. For the linear response, the crystal was first relaxed again in PBEsol, where its volume is 1.3% smaller. The second relaxation has no spin–orbit coupling.", "The remaining notes are on the crystal's structure and ground state.", "The ground state's bands, in r²SCAN, touch or overlap only slightly, and that functional can close a real gap."]}, "run_times": {"this_calculation": ["PBEsol single point, 2 runs (5 atoms): 5 s (128 k-points) and 5 s (1,372 k-points) on 4 vCPUs (AMD EPYC).", "PBEsol relaxation (5 atoms, 9×9×9 k-mesh, 4 steps): 7 s on 4 vCPUs (AMD EPYC).", "PBEsol+SOC DFPT electron–phonon coupling with its ground state, Boltzmann resistivity and Eliashberg equations, stopped by an error, 2 runs (5 atoms): 30 min (9×9×9 k-mesh, 3×3×3 q-mesh) and 36 min (864 k-points, 32-point q-mesh) on 60 vCPUs (Intel Xeon).", "Together these used 66 vCPU-hours."]}}